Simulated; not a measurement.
{"film": "amorphous InGaZnO₄", "defect": "two H in an oxygen vacancy", "method": "Plane-wave PAW DFT in VASP 6.6.1, with the potentials In_d, Ga_d_GW, Zn, O and H, at 450 eV, in a periodic amorphous cell of about 72 metal atoms, made self-consistent at the one k-point (¼, ¼, ¼). Each run begins with a rough one in PBEsol, which in a charged cell gives a BRMIX warning, as it starts from neutral atoms. Every run is a single point at a structure that r²SCAN relaxed in our DFT code, in a cell that a learned potential had quenched. A defect's structure is a minimum from a search about one site. It needn't be the lowest there, nor its charge the stable one. The cell has one defect for about 100 O, and a uniform background cancels any charge. Its O are matched to the perfect film's by the least movement, which also names any vacant site, and a distance from the defect is from the nearest of that site and its H. r²SCAN and LAK are meta-GGAs, and HSE06 is a screened hybrid. A shift is a core electron's binding energy, as XPS sees it, less its element's mean in the perfect cell. An initial-state shift has no hole, and is that of the depth of r²SCAN's 1s level, for the metals too. A shift with the hole comes from the cost in total energy of taking an electron from one atom's O 1s, In 3d, Ga 2p or Zn 2p shell and out of the cell, while the valence electrons relax, without spin, and the atoms and the other core electrons are held. That cost less the 1s level's depth is set against its mean over eight O, or two atoms of that metal, drawn at random from the perfect cell, and the difference is added to the initial-state shift. A defect's cell is aligned with the perfect one on the levels of the half of the atoms that lie furthest from the defect. The atoms described are any hydroxyl's O, the nearest metal to any H on metal and, where electrons are trapped, the nearby metal or pair of metals whose spheres gain most s electrons in r²SCAN. Beside an H, those must also match the metals that hold the electrons in our DFT code. If that leaves no O or no metal, the most changed one is added, which is that within 4 Å whose 1s level the defect moves most, up or down. In, Ga and Zn count as bonded to O within 2.65, 2.35 and 2.5 Å, and to H within 2.45, 2.2 and 2.25, and H to O within 1.3.", "film's_making": "The film is modelled by 8 cubic, periodic and stoichiometric cells of 168 atoms, with no surface and no hydrogen of their own. A learned potential cooled each from a melt, at 10 K/ps from 1,900 to 700 K, at no pressure. r²SCAN relaxed the cells to zero pressure, though a cube keeps a shear stress of about 1 GPa, and aged them: it put a vacancy (neutral, and +2) or a proton at each O, or a hydride beside each metal atom, relaxed, undid that and relaxed again, and kept any form that was over 0.04 eV lower with no O–O or metal–metal bond. A wider search can still find lower ones. A sputtered or ALD film isn't made so, and its structure may differ.", "known_errors": "An initial-state shift can have the wrong sign beside a defect: in our first 450 or so defects, r²SCAN's hole added 0.4 to 1.0 eV at a hydroxyl, and took 0.3 to 1.0 eV from a metal with trapped electrons, 0.2 ± 0.1 from a hydride's metal and 0.1 ± 0.2 from an O beside a vacancy. Beside a charged defect that was alone, with no free carriers, the shifts would be roughly 0.2 eV higher for each positive charge and lower for each negative one, which can be 100% of them, and that isn't added. The few drawn atoms leave the zero of the shifts with a hole unsure by about 0.04 eV, or 8% of a shift of 0.5 eV. In five defects' cells, a cutoff of 600 eV or four k-points moved r²SCAN's shifts by at most 0.01 eV, or 2% of their mean size. Between gases, such shifts were within about 5% of those of PySCF with all electrons, though each metal had only two or three gases. No larger cell was tried, and no second code has repeated a film.", "lab_check": "Against hydroxyls' measured O 1s shifts in eight crystalline hydroxides and oxyhydroxides, r²SCAN's were 14% (0.16 eV) off on average, mostly too small, which passes our bar of 25%. LAK's and HSE06's were 12% off. In amorphous InGaZnO₄, ZnGa₂O₄ and ZnAl₂O₄, seven separations of O 1s from a metal's line, less the same in that metal's own oxide, were 92% (0.23 eV) off in r²SCAN, which misses that bar, though the sources themselves scatter by 0.1 to 0.3 eV. The shifts of metal–metal bonds in GaSe and InSe had the right sign and were 33% too small, but are too few for a test. No shift at a vacancy or a hydride was checked.", "series": "XPS shifts: pairs of H in oxygen vacancies in amorphous InGaZnO₄", "cell": {"name": "cell 6, site 119", "atoms_with_no_defect": "In24 Ga24 Zn24 O96", "side_Å": 12.75, "film's_density_g/cm³": 5.84}, "charge": "0", "hydrogen_is": "two H on metals", "metals_about_the_vacant_site_in_the_perfect_film": "In3Zn", "atoms_within_4_Å_of_the_defect_or_described_below,_by_their_numbers_in_this_cell,_xyz_in_Å": "the vacant site: 1.22 0.11 -0.93; H 167: 0.00 0.00 0.00; H 168: 1.84 -0.21 -1.38; Zn 52: 1.28 -0.15 0.95; In 3: 1.00 -1.43 -2.56; In 14: -0.47 1.48 -1.09; In 1: 3.03 1.40 -1.18; O 147: 1.28 2.39 -1.92; O 127: 3.49 0.77 -3.11; O 126: -2.20 0.28 -1.34; O 166: -0.25 0.32 -3.06; O 105: 2.58 -2.64 -1.96; O 142: 2.90 1.01 0.85; O 102: -0.39 -2.37 -1.02; O 106: 0.30 0.20 2.61; O 91: -0.35 2.64 0.71; Ga 25: 3.33 -2.28 -0.31; O 87: 4.39 -0.81 -0.44; Zn 68: 1.47 1.32 -3.70; In 16: -2.37 -1.69 -0.41; O 74: 2.04 -1.96 1.06; Zn 61: 0.32 -2.90 0.72; O 83: -1.46 -2.28 1.54; Ga 38: -0.03 1.99 2.40; O 84: 1.69 -0.55 -4.53; O 145: -2.67 0.48 1.95; Zn 58: 3.64 -0.58 -4.53; In 8: -1.87 -0.93 3.23; Ga 29: -1.99 -0.36 -3.28; Ga 47: 4.65 0.16 1.28", "atoms": [{"line": "O 1s of atom 147", "is": "the most changed O within 4 Å", "neighbours_(and_how_many_O_each_metal_has)": "Zn at 2.09 Å (5 O), In at 2.14 Å (5 O), In at 2.15 Å (4 O), In at 2.15 Å (5 O)", "from_the_defect_Å": 2.48, "in_the_perfect_film": "Zn at 2.08 Å (5 O), In at 2.11 Å (5 O), In at 2.13 Å (6 O), In at 2.13 Å (6 O)", "moved_from_there_Å": 0.27, "initial-state_shift_in_r²SCAN_eV": 0.38, "of_which_the_change_from_the_perfect_film_eV": 0.29, "shift_with_the_hole_eV": {"r²SCAN": 0.19, "LAK": 0.2, "HSE06": 0.2}}, {"line": "Zn 2p of atom 52", "is": "the nearest metal to an H on metal", "neighbours": "O at 1.96, 1.96 and 1.99 Å; H at 1.60 Å; nearest metal Ga at 2.91 Å", "from_the_defect_Å": 1.6, "in_the_perfect_film": "O at 1.90, 1.91, 1.96 and 2.01 Å; nearest metal Ga at 2.93 Å", "moved_from_there_Å": 0.21, "initial-state_shift_in_r²SCAN_eV": 0.77, "of_which_the_change_from_the_perfect_film_eV": 0.54, "shift_with_the_hole_eV": {"r²SCAN": 0.41, "LAK": 0.4, "HSE06": 0.43}}, {"line": "In 3d of atom 3", "is": "the nearest metal to an H on metal", "neighbours": "O at 2.08, 2.14, 2.21, 2.26 and 2.28 Å; H at 1.89 Å; nearest metal Zn at 3.02 Å", "from_the_defect_Å": 1.89, "in_the_perfect_film": "O at 2.07, 2.16, 2.16, 2.23, 2.27 and 2.28 Å; nearest metal Zn at 3.02 Å", "moved_from_there_Å": 0.11, "initial-state_shift_in_r²SCAN_eV": 0.03, "of_which_the_change_from_the_perfect_film_eV": 0.07, "shift_with_the_hole_eV": {"r²SCAN": -0.08, "LAK": -0.07, "HSE06": -0.09}}], "other_atoms_within_4_Å": {"columns": "the atom (and its neighbours), its distance from the defect in Å, its initial-state shift in r²SCAN, and the change in that from the perfect film, in eV", "rows": ["In 14 (5 O and 1 H, was 6 O) 1.90 0.03 0.32", "In 1 (4 O and 1 H, was 6 O) 2.01 0.28 0.25", "O 127 (InGaZn2) 2.58 -0.19 0.06", "O 126 (In2Ga2) 2.59 -0.48 -0.12", "O 166 (In2GaZn) 2.60 0.08 0.15", "O 105 (In2Ga) 2.60 -0.19 -0.08", "O 142 (InGa2Zn) 2.61 0.74 0.29", "O 102 (In2GaZn) 2.61 0.08 0.01", "O 106 (InGaZn2, was GaZn2) 2.64 0.45 0.02", "O 91 (InGaZn) 2.75 -0.10 -0.06", "Ga 25 (4 O) 2.76 0.14 0.14", "O 87 (InGa2) 2.78 -0.01 0.26", "Zn 68 (5 O) 2.81 0.12 0.10", "In 16 (6 O) 2.94 0.01 0.05", "O 74 (GaZn3) 2.98 0.87 0.09", "Zn 61 (4 O) 3.01 0.45 -0.04", "O 83 (In2Zn2) 3.11 0.47 0.02", "Ga 38 (4 O) 3.12 -0.09 0.02", "O 84 (In2Zn2) 3.17 0.01 0.09", "O 145 (InGaZn) 3.34 -0.31 -0.01", "Zn 58 (4 O) 3.64 0.15 0.05", "In 8 (5 O, was 4 O) 3.84 0.51 0.01", "Ga 29 (5 O) 3.85 0.10 0.03", "Ga 47 (5 O) 3.89 0.11 0.22"]}, "initial-state_shifts_in_r²SCAN_of_the_cell's_95_O": {"mean_change_from_the_perfect_film_of_the_14_within_4_Å_eV": 0.07, "greatest_eV": {"here": 0.87, "at_the_same_sites_in_the_perfect_film": 0.78}, "number_over_+0.8_eV": {"here": 1, "at_the_same_sites_in_the_perfect_film": 0}}, "mean_seconds_for_one_hole_on_16_vCPUs,_with_the_last_two_starting_from_r²SCAN's_orbitals": {"the start in PBEsol": 259, "r²SCAN": 466, "LAK": 599, "HSE06": 3558}, "run_times": ["r²SCAN ground state, with core levels and field gradients, in VASP, 2 runs (168 to 169 atoms): 472 to 497 s each on 16 vCPUs (AMD EPYC, Intel Xeon).", "single points with a core hole in r²SCAN, then LAK, then HSE06, in VASP, 3 runs (169 atoms): 4,188 to 5,318 s each on 16 vCPUs (AMD EPYC).", "LAK ground state, with core levels and field gradients, in VASP (169 atoms): 1,075 s on 16 vCPUs (AMD EPYC).", "HSE06 ground state, with core levels and field gradients, in VASP (169 atoms): 3,209 s on 16 vCPUs (Intel Xeon)."]}